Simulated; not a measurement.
{"formula": "CoAl2F9", "space_group": "C2/m", "property": "phonon spectrum", "method": {"name": "harmonic phonons by finite displacements in r²SCAN+U", "program": "Our DFT code for the forces and phonopy 4.13 for the interpolation, with our own scripts for the force constants and sums", "known_error": "In our tests of r²SCAN, 11 of 136 crystals with a measured structure had an imaginary mode, and in 7 crystals whose lowest mode was at 20i to 73i cm⁻¹, VASP's lay within 9 cm⁻¹ of it."}, "notes": ["The force constants are from frozen waves at 8 distinct wavevectors, on a superlattice that is at least 10 Å across.", "Its magnetic state has less symmetry than its space group, as has any distortion that comes with it, which can split modes, and where it makes two kinds of one named point, the softer is listed.", "The LO–TO splitting is from Born charges and ε∞ found by perturbation theory in our DFT code with PBEsol+U, on the crystal as relaxed in PBEsol+U, with a U of 3.32 eV on Co, so the longitudinal modes and the highest frequency are less sure than the rest.", "The optical frequencies at Γ are without the shift of the longitudinal modes.", "The zone's boundary is listed only where a wave doubles the cell.", "The dispersion's lines are in the reciprocal axes of the conventional cell, and run from Γ up to the wave that doubles the primitive cell. A point with * is interpolated, which is least sure for the lowest branches, and can make a real mode imaginary. At ζ = 0 the longitudinal modes have their shift for that direction. The moments make some equivalent directions unlike. Each line is only one of those, and its indices don't say which.", "A negative frequency is an imaginary one.", "Wavevectors q are in the reciprocal axes of the conventional cell.", "The remaining notes are on the crystal's structure and ground state.", "In our tests on five chlorides and bromides, the gap in r²SCAN with a U was up to 1.5 eV too narrow. We have tested no fluoride, whose gap may be several eV too narrow.", "r²SCAN+U can choose the wrong magnetic order, or give one to a crystal that really has none.", "With a U, an order of the d orbitals can distort a crystal far more than it really does."], "caution": "Some of these results are doubtful; see the notes after them.", "values": {"has_imaginary_modes": true, "most_imaginary_frequency_cm-1": -194, "most_imaginary_at": "q = (1, 0, 1/2)", "highest_frequency_cm-1": 777, "optical_frequencies_at_gamma_cm-1": [-88, 73, 80, 85, 87, 101, 202, 207, 208, 213, 258, 267, 277, 285, 295, 311, 320, 321, 325, 385, 392, 418, 447, 471, 483, 500, 503, 567, 618, 622, 631, 720, 746], "highest_longitudinal_frequency_at_gamma_cm-1": 777, "frequencies_at_zone_boundary_cm-1": {"q = (1, 0, 1/2)": [-194, 76, 101, 110, 114, 138, 146, 149, 182, 215, 221, 232, 238, 244, 244, 261, 263, 279, 294, 297, 308, 320, 342, 387, 416, 479, 495, 500, 530, 580, 599, 614, 616, 637, 719, 741], "q = (1, 0, 0)": [-183, -66, 116, 146, 146, 150, 161, 177, 195, 199, 210, 214, 219, 226, 231, 236, 269, 274, 274, 290, 308, 336, 351, 374, 417, 489, 512, 520, 533, 550, 587, 600, 621, 678, 718, 751], "q = (0, 0, 1/2)": [-146, -71, -66, -66, 114, 114, 129, 151, 185, 187, 190, 200, 221, 223, 235, 247, 277, 282, 330, 334, 335, 347, 363, 373, 430, 478, 486, 494, 501, 550, 577, 588, 624, 712, 749, 777], "q = (1/2, 1/2, 0)": [-69, 99, 121, 139, 142, 149, 171, 188, 203, 204, 211, 224, 228, 231, 245, 265, 273, 273, 284, 307, 328, 339, 351, 394, 410, 500, 502, 516, 543, 547, 570, 609, 617, 672, 719, 744], "q = (1/2, 1/2, 1/2)": [77, 91, 107, 113, 138, 139, 151, 155, 209, 213, 224, 234, 246, 251, 257, 263, 269, 280, 283, 291, 323, 339, 393, 416, 427, 476, 499, 501, 548, 555, 593, 613, 622, 626, 712, 742]}, "dispersion_cm-1": {"(ζ, 0, 0)": {"ζ = 0": [-88, 0, 0, 0, 73, 81, 85, 87, 101, 202, 207, 208, 213, 258, 276, 285, 295, 308, 311, 321, 322, 330, 385, 417, 423, 447, 471, 483, 500, 508, 567, 618, 622, 720, 746, 771], "ζ = 1/2*": [-131, -25, 85, 94, 98, 118, 144, 146, 151, 174, 198, 219, 225, 251, 255, 258, 277, 287, 300, 312, 318, 330, 364, 369, 406, 497, 502, 507, 514, 520, 586, 607, 615, 707, 724, 763], "ζ = 1": [-183, -66, 116, 146, 146, 150, 161, 177, 195, 199, 210, 214, 219, 226, 231, 236, 269, 274, 274, 290, 308, 336, 351, 374, 417, 489, 512, 520, 533, 550, 587, 600, 621, 678, 718, 751]}, "(0, ζ, 0)": {"ζ = 0": [-88, 0, 0, 0, 74, 80, 86, 87, 101, 202, 208, 208, 213, 267, 277, 285, 295, 305, 311, 320, 325, 326, 392, 418, 422, 447, 471, 483, 503, 508, 567, 621, 631, 720, 746, 759], "ζ = 1/2*": [54, 66, 91, 116, 157, 164, 170, 185, 197, 201, 215, 216, 221, 233, 241, 259, 270, 277, 279, 319, 322, 348, 394, 403, 407, 460, 512, 515, 534, 537, 580, 595, 629, 699, 708, 735], "ζ = 1": [-183, -66, 116, 146, 146, 150, 161, 177, 195, 199, 210, 214, 219, 226, 231, 236, 269, 274, 274, 290, 308, 336, 351, 374, 417, 489, 512, 520, 533, 550, 587, 600, 621, 678, 718, 751]}, "(0, 0, ζ)": {"ζ = 0": [-88, 0, 0, 0, 73, 81, 85, 87, 101, 202, 207, 208, 213, 258, 267, 285, 295, 311, 315, 321, 324, 342, 385, 392, 438, 447, 471, 483, 500, 503, 567, 618, 630, 716, 746, 776], "ζ = 1/4*": [-115, -43, -23, -2, 72, 81, 100, 126, 130, 184, 205, 213, 214, 255, 258, 268, 281, 283, 327, 328, 331, 344, 376, 379, 433, 462, 486, 490, 500, 520, 572, 608, 627, 714, 747, 777], "ζ = 1/2": [-146, -71, -66, -66, 114, 114, 129, 151, 185, 187, 190, 200, 221, 223, 235, 247, 277, 282, 330, 334, 335, 347, 363, 373, 430, 478, 486, 494, 501, 550, 577, 588, 624, 712, 749, 777]}}, "density_of_states": {"bin_width_cm-1": 40, "percent_of_modes": [1, 2, 6, 8, 7, 10, 11, 8, 6, 5, 3, 1, 8, 4, 4, 5, 0, 4, 3, 0], "percent_imaginary": 2.4}, "mean_frequency_cm-1": null, "zero_point_energy_meV_per_atom": null, "vibrational_entropy_J_per_K_mol_atoms": null, "isochoric_heat_capacity_J_per_K_mol_atoms": null}, "structure": {"cell": {"a": 8.994, "b": 5.151, "c": 6.393, "beta": 90.1}, "sites": [["Co", "2a", 0, 0, 0], ["Al", "4i", 0.3335, 0, 0.3411], ["F", "2d", 0, 0.5, 0.5], ["F", "4f", 0.25, 0.25, 0.5], ["F", "4i", 0.1752, 0, 0.1724], ["F", "8j", 0.083, 0.254, 0.822]], "relaxed_in": "r²SCAN+U (U = 2.3 eV on Co)", "starting_structure": "a calculated one, made by putting other elements into a structure from the Materials Project or the Crystallography Open Database and relaxing it with the learned potential PET-OMat"}, "ground_state": {"method": "r²SCAN+U", "program": "our DFT code", "energy_above_hull_meV_per_atom": 34, "magnetic_order": "antiferromagnetic"}, "notes_on_the_results": {"notes": ["There are imaginary modes at 6 of the 8 wavevectors that were calculated. The lowest calculated mode is 194i cm⁻¹ at q = (1, 0, 1/2). It has 99% of its kinetic energy on F, and moves the atoms mostly along b. F moves furthest. So the crystal would distort at 0 K, unless zero-point motion prevents it. Heat can make such a structure stable, which harmonic phonons can't show.", "The sums over the modes don't count as values, since they need every mode to be real. With every imaginary mode, which is 2.4% of all, taken as a real one of the same size, the sums over the zone give a mean frequency of 339 cm⁻¹, a zero-point energy of 63.0 meV per atom, and at 298 K an entropy of 20.8 and a heat capacity of 19.5 J/(K·mol of atoms). The lowest gap in the spectrum runs from 441 to 447 cm⁻¹.", "The forces are those of its calculated antiferromagnetic order at 0 K.", "Its d or f orbitals are ordered, and how its modes split depends on which of their states the search found.", "The remaining notes are on the crystal's structure and ground state.", "The crystal's structure is within 0.1 Å of space group P-3m1.", "The crystal's relaxation began in space group P-3m1 with 12 atoms in the primitive cell, and didn't keep that symmetry."]}, "run_times": {"this_property": ["Our DFT code, r²SCAN+U single point, 188 runs (spin-polarised): from 21 s (24 atoms, 96 k-points) to 96 s (48 atoms, 48 k-points) on 16 vCPUs, summing to 2.8 h.", "Our DFT code, PBEsol+U single point, 2 runs (24 atoms, 36 k-points, spin-polarised): 9 to 11 s each on 16 vCPUs (AMD EPYC).", "Our DFT code, PBEsol+U single point, 2 runs (24 atoms, 18 k-points, spin-polarised, light settings): 11 to 14 s each on 4 vCPUs (AMD EPYC).", "Our DFT code, PBEsol+U search for the lowest filling of the orbitals, 2 runs (24 atoms, 12 k-points, spin-polarised, light settings): 16 to 55 s each on 4 vCPUs (AMD EPYC).", "Our DFT code, PBEsol+U relaxation, 2 runs (24 atoms, spin-polarised): 24 s (120 k-points, 2 steps) and 60 s (36 k-points, 17 steps) on 16 vCPUs (AMD EPYC).", "Our DFT code, PBEsol+U single point with band energies, 2 runs (24 atoms, 120 k-points, spin-polarised): 19 s (bands at 68 k-points) and 33 s (bands at 140 k-points) on 16 vCPUs (AMD EPYC).", "Our DFT code, PBEsol+U DFPT permittivity and Born charges with their ground state (24 atoms, 48 k-points, further k-points of its own for the field's response, spin-polarised): 3.5 min on 16 vCPUs (AMD EPYC).", "phonopy, phonon spectrum and thermal properties from given force constants (12 atoms): 10 s on 4 vCPUs (AMD EPYC).", "phonopy, phonon density of states from given force constants (12 atoms): 6 s on 4 vCPUs (AMD EPYC).", "phonopy, phonon dispersion from given force constants (12 atoms): 4 s on 4 vCPUs (AMD EPYC).", "Together these used 47 vCPU-hours."]}}